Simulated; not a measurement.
{"formula": "Ba4Ge2Te5Se3", "space_group": "P1", "property": "relaxed structure and formation energy", "method": {"name": "r²SCAN+rVV10", "program": "dft", "known_error": "On compounds with a large volume per atom in our tests, it missed measured formation enthalpies by 0.06 eV per atom and volumes by 1.7% on average. Its competing phases and elements may have used any of our builds. Put on one zero, their energies agreed within 0.13 meV per atom in nine of ten, but about one magnetic run in fifty ended in another state."}, "notes": ["A learned potential took the relaxation's first steps, and DFT finished it. No distortion of lower symmetry was looked for, except any that an order of spins or orbitals brings, so the crystal may be unstable against one.", "The values with spin–orbit coupling rest on a further run, with no atom moved. All the others leave it out.", "The hull is built from a list of measured and predicted phases of these elements, in the same method. Most of those were relaxed by a learned potential and then loosely by DFT, which in a few left the potential's cell as it was.", "A label such as Ba1 counts that element's sites, in the structure's order.", "Our list of phases has no other structure of this formula, so none was compared.", "The relaxed crystal is itself among the listed phases, one from the Materials Project.", "Without spin–orbit coupling, a narrow gap in r²SCAN+rVV10 of a compound of Sb, Te, Hg or Tl can be too wide as well as too narrow.", "With spin–orbit coupling a gap in r²SCAN+rVV10 is usually too narrow, so it needn't be nearer the real one than the gap without."], "structure": {"cell": {"a": 7.325, "b": 7.487, "c": 9.367, "alpha": 108.38, "beta": 90.02, "gamma": 89.92}, "sites": [["Ba", "1a", 0, 0, 0], ["Ba", "1a", -0.0004, 0.9819, 0.504], ["Ba", "1a", 0.5176, 0.5382, 0.3945], ["Ba", "1a", 0.5214, 0.5242, 0.8809], ["Ge", "1a", 0.0112, 0.5478, 0.645], ["Ge", "1a", 0.5101, 0.9772, 0.2456], ["Te", "1a", 0.0059, 0.371, 0.3608], ["Te", "1a", 0.007, 0.3648, 0.8368], ["Te", "1a", 0.2432, 0.7447, 0.1836], ["Te", "1a", 0.5054, 0.1442, 0.5329], ["Te", "1a", 0.5079, 0.1592, 0.0526], ["Se", "1a", 0.2615, 0.7552, 0.7], ["Se", "1a", 0.7586, 0.7565, 0.7], ["Se", "1a", 0.7617, 0.771, 0.1908]], "relaxed_in": "r²SCAN+rVV10", "before_relaxation": {"source": "a calculated one from the Materials Project", "space_group": "P1", "cell": {"a": 7.423, "b": 7.636, "c": 9.549, "alpha": 108.32, "beta": 90.03, "gamma": 90.1}, "sites": [["Ba", "1a", 0, 0, 0], ["Ba", "1a", 0.0003, 0.9861, 0.5044], ["Ba", "1a", 0.512, 0.5412, 0.3957], ["Ba", "1a", 0.5138, 0.5279, 0.8819], ["Ge", "1a", 0.0077, 0.5511, 0.6464], ["Ge", "1a", 0.5141, 0.9808, 0.2461], ["Te", "1a", 0.0057, 0.3777, 0.3643], ["Te", "1a", 0.0067, 0.3659, 0.8345], ["Te", "1a", 0.2433, 0.7526, 0.186], ["Te", "1a", 0.509, 0.1483, 0.5297], ["Te", "1a", 0.5092, 0.1637, 0.057], ["Se", "1a", 0.2591, 0.7586, 0.7021], ["Se", "1a", 0.7551, 0.7578, 0.7018], ["Se", "1a", 0.7619, 0.7717, 0.1902]]}}, "values": {"formation_energy_eV_per_atom": -1.393, "energy_above_hull_meV_per_atom": 14, "cohesive_energy_eV_per_atom": 4.08, "band_gap_eV": 1.03, "gap_is_direct": true, "least_direct_gap_eV": 1.03, "density_g_per_cm3": 5.35, "volume_Å3_per_atom": 34.82, "magnetic_order": "none", "formation_energy_with_spin_orbit_eV_per_atom": -1.39, "band_gap_with_spin_orbit_eV": 0.9, "least_direct_gap_with_spin_orbit_eV": 0.9, "dimensions_of_bonding": 3, "is_polar": true, "nearest_neighbours_Å": {"Ge–Se": 2.35, "Ge–Te": 2.56, "Ba–Se": 3.28}, "neighbours": {"Ba1 and Ba3": "3 Se at 3.32 to 3.46 Å and 5 Te at 3.44 to 3.93 Å [more Te from 4.31 Å]", "Ba2": "3 Se (1 at 3.35, 1 at 3.36 and 1 at 3.45 Å), 5 Te at 3.46 to 3.88 Å and 1 Ge at 3.88 Å [1 more Te at 4.34 Å]", "Ba4": "3 Se (1 at 3.28, 1 at 3.36 and 1 at 3.40 Å) and 5 Te at 3.46 to 3.94 Å [1 more Te at 4.51 Å]", "Ge1": "2 Se at 2.35 and 2.37 Å and 2 Te at 2.57 and 2.58 Å [GeSe₂Te₂ tetrahedron, angles 103 to 120°]", "Ge2": "1 Se at 2.35 Å and 3 Te (1 at 2.56 and 2 at 2.58 Å) [GeSeTe₃ tetrahedron, angles 101 to 123°]", "Te1, Te2, Te4 and Te5": "1 Ge at 2.57 to 2.58 Å and 4 Ba at 3.51 to 3.94 Å", "Te3": "1 Ge at 2.56 Å and 4 Ba (1 at 3.44, 2 at 3.46 and 1 at 3.50 Å)", "Se1, Se2 and Se3": "1 Ge at 2.35 to 2.37 Å and 4 Ba at 3.28 to 3.46 Å"}, "lowest_mixture_of_other_formulas": [{"formula": "Ba2GeTe2Se2", "space_group": "P2_1/m", "share_of_atoms": 0.75, "formation_energy_eV_per_atom": -1.453, "structure_is_from": "the Materials Project"}, {"formula": "Ba2Ge2Te5", "space_group": "Pna2_1", "share_of_atoms": 0.107, "formation_energy_eV_per_atom": -1.027, "structure_is_from": "the Materials Project"}, {"formula": "Ba2GeTe5", "space_group": "Pnma", "share_of_atoms": 0.095, "formation_energy_eV_per_atom": -1.123, "structure_is_by_analogy": true}, {"formula": "BaTe", "space_group": "Fm-3m", "share_of_atoms": 0.048, "formation_energy_eV_per_atom": -2.114, "structure_is_from": "the Materials Project"}], "energy_above_that_mixture_meV_per_atom": 14}, "notes_on_the_results": {"notes": ["Through their 5 Te and 3 Se, Ba1 and Ba4 each share faces with 2 Ba, edges with 6 Ba and 3 Ge, and corners with 6 Ba and 2 Ge. Through their 5 Te and 3 Se, Ba2 and Ba3 each share faces with 2 Ba, edges with 6 Ba and 4 Ge, and corners with 6 Ba. Through its 2 Te and 2 Se, Ge1 shares edges with 7 Ba, and corners with 2 Ba. Through its 3 Te and 1 Se, Ge2 shares edges with 7 Ba, and corners with 2 Ba.", "The formation energy is relative to bcc Ba, diamond Ge, trigonal Te and trigonal Se.", "No moments survive from a start with parallel spins.", "The band gap is direct, at Γ."]}, "run_times": {"relaxation_and_ground_state": ["The learned potential PET-MAD, first guess at the structure, which DFT may not use (14 atoms): 12 s on 4 vCPUs (AMD EPYC).", "r²SCAN+rVV10 single point, 2 runs (14 atoms): 28 s (90 k-points) and 80 s (3×3×3 k-mesh, spin-polarised) on 16 vCPUs (AMD EPYC).", "r²SCAN+rVV10 single point (14 atoms, 18 k-points): 29 s on 4 vCPUs (AMD EPYC).", "r²SCAN+rVV10 relaxation (14 atoms, 3×3×3 k-mesh, 6 steps): 22 s on 16 vCPUs (AMD EPYC).", "r²SCAN+rVV10 single point with band energies, 3 runs (14 atoms, 24 k-points): from 14 s (bands at 15 k-points) to 36 s (bands at 106 k-points) on 16 vCPUs (AMD EPYC), summing to 74 s.", "r²SCAN+rVV10+SOC single point with band energies, 2 runs (14 atoms, 18 k-points): 37 s (with a search for the band edges over many further k-points) and 50 s (bands at 13 k-points) on 16 vCPUs (AMD EPYC).", "Together these used 80 vCPU-minutes."]}}